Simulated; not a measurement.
{"formula": "MgPt5P", "space_group": "P4/mmm", "property": "Bader charges", "method": {"name": "r²SCAN, with Bader's analysis of the density", "program": "our DFT code", "known_error": "In our tests on over 100 crystals, our DFT code's and VASP's mean charges of an element differed by 0.01 e in the median, and by about 0.3 e at most, in perchlorates, where our DFT code's match a calculation with all the electrons."}, "notes": ["Sites are numbered by element in the order of the structure's list, and are given only where an element's atoms differ by 0.05 e or more.", "A Bader charge is not an oxidation state: in a salt it's usually smaller, and in an alloy it also counts how the atoms share the space.", "Our own script averages the atoms' charges, and gives any maximum of the density on a bond between two like atoms of a non-metal or metalloid to those atoms.", "Electrons between the atoms, as in an electride, count as an atom's unless the density has a maximum there.", "The values leave out spin–orbit coupling."], "structure": {"cell": {"a": 3.909, "c": 6.96}, "sites": [["Mg", "1a", 0, 0, 0], ["Pt", "1c", 0.5, 0.5, 0], ["Pt", "4i", 0, 0.5, 0.2921], ["P", "1d", 0.5, 0.5, 0.5]], "relaxed_in": "r²SCAN", "starting_structure": "a calculated one from the Materials Project"}, "values": {"mean_charges_e": {"Mg": 1.67, "Pt": -0.4, "P": 0.32}, "charges_of_unlike_sites_e": {"Pt1": -0.62, "Pt2": -0.34}, "mean_basin_volumes_Å3": {"Mg": 5.0, "Pt": 18.1, "P": 10.8}}, "ground_state": {"method": "r²SCAN", "program": "our DFT code", "energy_above_hull_meV_per_atom": 0, "magnetic_order": "none"}, "run_times": {"this_property": ["Our DFT code, r²SCAN single point with Bader charges (7 atoms, 810 k-points): 11 s on 4 vCPUs (AMD EPYC)."]}}